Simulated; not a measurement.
{"formula": "Pd2Zn3Al", "space_group": "C2/c", "property": "plasma frequency and Fermi velocity", "method": {"name": "r²SCAN", "program": "The DFT code and BoltzTraP2 26.3.1", "known_error": "In our tests on 28 metals, its plasma frequencies missed the measured ones by 13% in the median and were mostly too high, most of all in the magnets Fe and FeSn, at 1.7 and 2.6 times the measured."}, "notes": ["BoltzTraP2 interpolated the bands from 2823 irreducible k-points. The sums over the Fermi surface are at 300 K, without spin–orbit coupling. The plasma frequency is Drude's, unscreened. All electrons are taken to have one mean free path λ, which isn't calculated. Correlations that make electrons heavier are left out."], "structure": {"cell": {"a": 5.27, "b": 8.086, "c": 8.278, "beta": 107.46}, "sites": [["Pd", "8f", 0.1738, 0.1248, 0.1004], ["Zn", "4e", 0, 0.3757, 0.25], ["Zn", "8f", 0.161, 0.3756, 0.5724], ["Al", "4e", 0, 0.8746, 0.25]], "relaxed_in": "r²SCAN", "starting_structure": "a calculated one from the Alexandria database"}, "values": {"plasma_frequency_eV": 6.17, "rms_fermi_velocity_1e5_m_per_s": 9.48, "resistivity_times_mean_free_path_1e-16_ohm_m2": 12.7, "lowest_plasma_frequency_eV": 4.9, "highest_plasma_frequency_eV": 6.74, "resistivity_times_mean_free_path_along_best_axis_1e-16_ohm_m2": 10.9, "resistivity_times_mean_free_path_along_worst_axis_1e-16_ohm_m2": 18.1}, "ground_state": {"method": "r²SCAN", "program": "dft", "energy_above_hull_meV_per_atom": 58, "magnetic_order": "none"}, "notes_on_the_results": {"notes": ["The plasma frequency is 6.74 eV at 2° from [10−1], 6.68 at 24° from [101] and 4.90 along b, with a root mean square of 6.17. On their own k-mesh, these sums have 0.23 states per eV and atom at the Fermi level.", "The resistivity times λ is 10.9 × 10⁻¹⁶ Ω m² at 14° from [10−1], 11.2 at 12° from [101] and 18.1 along b, with a harmonic mean of 12.7."]}, "run_times": {"this_property": ["r²SCAN single point with band energies, 9 runs (12 atoms, 288 k-points): from 13 s (bands at 126 k-points) to 31 s (bands at 371 k-points) on 16 vCPUs (AMD EPYC), summing to 3.8 min.", "BoltzTraP2, band interpolation and Boltzmann transport, 4 runs (12 atoms, 6 bands): from 12 s (126 irreducible k-points) to 47 s (2,823 irreducible k-points) on 4 vCPUs (AMD EPYC), summing to 83 s.", "Together these used 67 vCPU-minutes."]}}